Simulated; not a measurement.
{"formula": "MgCr2O4", "space_group": "Cmcm", "property": "relaxed structure and ground state", "method": {"name": "vdW-DF2", "program": "VASP 6.6.1", "in_general": "The crystal is relaxed with density functional theory in VASP, a plane-wave PAW code, using vdW-DF2, a nonlocal van der Waals functional, with spin. DFT starts from a learned potential's guess (PET-MAD or PET-OMat) where that lies near the starting structure, and from the starting structure too where the guess goes far. A few collinear magnetic orders are tried wherever a moment survives, and the relaxation keeps the starting symmetry unless such an order lowers it. All this is at 0 K, for perfectly ordered crystals, without zero-point energy, spin–orbit coupling or a Hubbard U. VASP gives the energies, forces and stresses, and our own optimiser moves the atoms and the cell, with the stress corrected for the finite cutoff.", "caveats": ["This functional's exchange is a GGA's, which makes a magnetic insulator's gap far too narrow, or closes it. In our test rev-vdW-DF2 gave NiCl₂ 1.0 eV, where HSE06 gave 4.2."]}, "notes": ["This functional's exchange is a GGA's, which makes a magnetic insulator's gap far too narrow, or closes it. In our test rev-vdW-DF2 gave NiCl₂ 1.0 eV, where HSE06 gave 4.2."], "structure": {"cell": {"a": 2.903, "b": 9.71, "c": 9.914}, "sites": [["Mg", "4c", 0, 0.1128, 0.25], ["Cr", "8f", 0, 0.3682, 0.0719], ["O", "4a", 0, 0, 0], ["O", "4c", 0, 0.464, 0.25], ["O", "8f", 0, 0.2713, 0.6142]], "relaxed_in": "vdW-DF2", "starting_structure": "a calculated one from the Materials Project", "before_relaxation": {"space_group": "Cmcm", "cell": {"a": 2.926, "b": 9.672, "c": 9.829}, "sites": [["Mg", "4c", 0, 0.1092, 0.25], ["Cr", "8f", 0, 0.3668, 0.0717], ["O", "4a", 0, 0, 0], ["O", "4c", 0, 0.4633, 0.25], ["O", "8f", 0, 0.2703, 0.6136]]}}, "values": {"volume_Å3_per_atom": 9.98, "density_g_per_cm3": 4.57, "formation_energy_eV_per_atom": -2.483, "band_gap_eV": 1.33, "least_direct_gap_eV": 1.46, "magnetic_order": "antiferromagnetic", "net_spin_moment_μB_per_formula_unit": 0.0, "largest_atomic_spin_moment_μB": 2.32}, "notes_on_the_results": {"notes": ["Relaxed MgCr₂O₄: space group Cmcm, 14 atoms in the primitive cell, 9.98 Å³ per atom, 4.57 g/cm³", "Neighbours: Mg has 8 O (2 at 2.05, 4 at 2.28 and 2 at 2.71 Å). Cr has 6 O at 2.00 to 2.07 Å [CrO₆ octahedron, angles 83 to 97°]. O1 has 4 Cr at 2.06 Å and 2 Mg at 2.71 Å. O2 has 2 Cr at 2.00 Å and 2 Mg at 2.05 Å. O3 has 3 Cr (2 at 2.03 and 1 at 2.07 Å) and 2 Mg at 2.28 Å. The shortest Mg–Mg distance is 2.90 Å, Cr–Cr 2.90 Å and Mg–Cr 3.04 Å.", "Formation energy: −2.483 eV per atom, from hcp Mg (space group P6_3/mmc), antiferromagnetic bcc Cr (space group Im-3m) and O₂ molecules.", "Magnetism: antiferromagnetic, with no net moment. Spins are opposed in all of the Cr–Cr pairs at 2.90 Å and in all at 2.93 Å. The pairs that O bridges at over 140° are Cr–O–Cr at 4.12 Å (180°), all parallel. The moments within atomic spheres, whose radii are about 0.4 of each atom's shortest bond and so grow with it, are Cr ±2.32, O2 ±0.04 μB.", "This is the lowest state found from 14 collinear starts. On the structure relaxed from parallel spins, rougher runs with fewer k-points give the states these energies in meV per Cr, by the share of Cr–Cr pairs that are opposed: this order (all at 2.94 Å, all at 2.96 Å, none at 3.51 Å and none at 4.18 Å), −84; all at 2.94 Å, all at 2.96 Å, all at 3.51 Å and none at 4.18 Å, −83; all at 2.94 Å, none at 2.96 Å, none at 3.51 Å and all at 4.18 Å, −81; all at 2.94 Å, none at 2.96 Å, all at 3.51 Å and all at 4.18 Å, −80; parallel, 0. With each relaxed and with the full k-points, this state lies 98 meV per Cr below parallel spins. The list leaves out further states, from −52 up.", "This order strains the crystal by up to 0.2% and shifts atoms by up to 0.01 Å, which is averaged out in the structure above.", "Band gap (vdW-DF2): 1.33 eV, indirect. The least direct gap is 1.46 eV. That is in the zone of the magnetic cell, which is twice as large as the crystal's primitive cell and folds its bands."]}, "run_times": {"this_calculation": ["VASP, vdW-DF2 single point, 10 runs (14 atoms): from 66 s (80 k-points, light settings) to 4.2 min (180 k-points, spin-polarised) on 16 vCPUs, summing to 21 min.", "VASP, vdW-DF2 single point, 11 runs (28 atoms, spin-polarised): from 2.3 min (40 k-points, light settings) to 8.7 min (90 k-points) on 32 vCPUs, summing to 45 min.", "The learned potential PET-OMat, finite-difference Hessian to precondition DFT's relaxation, 3 runs: from 11 s to 18 s (both of those: 28 atoms) on 4 vCPUs, summing to 43 s.", "VASP, vdW-DF2 relaxation (14 atoms, 80 k-points, spin-polarised, 4 steps): 7.0 min on 16 vCPUs (AMD EPYC).", "VASP, vdW-DF2 relaxation, 2 runs (28 atoms, spin-polarised, 4 steps): 8.7 min (20 k-points) and 15 min (40 k-points) on 32 vCPUs (Intel Xeon).", "VASP, vdW-DF2 single point with band energies (28 atoms, 90 k-points, bands at 173 k-points, spin-polarised): 46 min on 32 vCPUs (AMD EPYC).", "Together these used 68 vCPU-hours."]}}